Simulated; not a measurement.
{"formula": "Ru2SnSi", "space_group": "P4/mmm", "property": "Bader charges", "method": {"name": "r²SCAN, with Bader's analysis of the density", "program": "our DFT code", "known_error": "In our tests on over 100 crystals, our DFT code's and VASP's mean charges of an element differed by 0.01 e in the median, and by about 0.3 e at most, in perchlorates, where our DFT code's match a calculation with all the electrons."}, "notes": ["A Bader charge is not an oxidation state: in a salt it's usually smaller, and in an alloy it also counts how the atoms share the space.", "Our own script averages the atoms' charges, and gives any maximum of the density on a bond between two like atoms of a non-metal or metalloid to those atoms.", "Electrons between the atoms, as in an electride, count as an atom's unless the density has a maximum there.", "The values leave out spin–orbit coupling."], "values": {"mean_charges_e": {"Ru": -0.66, "Sn": 0.58, "Si": 0.74}, "mean_basin_volumes_Å3": {"Ru": 16.1, "Sn": 15.3, "Si": 10.2}}, "structure": {"cell": {"a": 3.003, "c": 6.414}, "sites": [["Ru", "2g", 0, 0, 0.2824], ["Sn", "1c", 0.5, 0.5, 0], ["Si", "1d", 0.5, 0.5, 0.5]], "relaxed_in": "r²SCAN", "starting_structure": "a calculated one from the Alexandria database"}, "ground_state": {"method": "r²SCAN", "program": "our DFT code", "energy_above_hull_meV_per_atom": 102, "magnetic_order": "none"}, "run_times": {"this_property": ["Our DFT code, r²SCAN single point with Bader charges (4 atoms, 3,584 k-points): 24 s on 4 vCPUs (Intel Xeon)."]}}